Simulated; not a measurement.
{"material": "monolayer ZrSe₃ on NiTe₂", "family": "contacts to monolayer semiconductors", "design": {"channel": "ZrSe3", "contact": "NiTe2", "face": null}, "system": "monolayer ZrSe₃ on NiTe₂", "channel": "ZrSe₃", "contact": "NiTe₂", "contact_structure": "1T", "contact_face": "(0001)", "method": "One unstrained sheet on a slab of the contact, relaxed in r²SCAN+rVV10 by our DFT code, with 0.1 eV of Gaussian smearing, from a structure that the learned potential PET-MAD had chosen and relaxed. The free sheet's HSE06 band edges, with spin–orbit shifts from r²SCAN in VASP, are placed by the electrostatic potential at the sheet's innermost atoms. The values are the cells' weighted mean.", "check_against_measurements": {"summary": "Against published spectra of 18 monolayers on clean conductors (such as those of Bruix et al.), hole barriers were 0.20 eV off (root mean square, and 0.64 at worst), and the change from one channel to another 0.13 eV off, while three monolayer transistors' electron barriers (Xing et al. and Liu et al.) were 0.16 to 0.63 eV under the calculated ones. The change from one contact to another is much less sure: in those spectra it was 0.23 eV off, no better than predicting no change (0.20), and in devices, mostly of thicker flakes that were calculated as one sheet, it was 0.34 eV off against 0.42, a gain that rests on one laboratory's series, with only 5 of 14 large calculated changes measured at half their size or more. One more measured contact gave no result, as its relaxation didn't settle. A later comparison, with one spectrum each of MoSSe, WSSe, PtTe₂, phosphorene, arsenene and PbI₂ (such as that of Sakano et al.), was worse: their hole barriers were 0.38 eV off (0.73 for phosphorene), and a change of channel 0.41 eV, against 0.73 for predicting none. Beyond those, only the dichalcogenides of Mo and W, PtSe₂, InSe and GaSe were compared. The other properties, the metallic compounds and most of the other contacts weren't.", "properties": {"electron barrier": {"bar": "missed, with an error of 0.23 eV in a change of contact in spectra, against 0.20 for predicting no change, though it met the bar in devices and, over all the spectra, for a change of channel", "least_change_taken_as_resolved": "0.45 eV"}, "hole barrier": {"bar": "missed, with an error of 0.23 eV in a change of contact in spectra, against 0.20 for predicting no change, though it met the bar in devices and, over all the spectra, for a change of channel", "least_change_taken_as_resolved": "0.45 eV"}}, "failed": {"a barrier's change between two contacts, against spectra": "an error in a change of 0.23 eV, against a bar of 0.40 and 0.20 for predicting no change, though it beat that against devices"}}, "limits": "This is an ideal, clean and static contact to an undoped sheet, unlike a metal that is evaporated straight onto one. The free sheet's edges are moved rigidly, which leaves out the contact's screening of the gap and the mixing of their states. Barriers read from transistors can be far lower. Only pure Fe, Co and Ni have spin, and no charge density wave is looked for, though a contact's free top layer can relax into one. The sheet can shift one thin slab's work function by up to about 0.3 eV.", "definitions": "The electron barrier is the sheet's conduction edge less the Fermi level, and the hole barrier the Fermi level less its valence edge. The spacing is between the two facing planes of atoms. The work of separation parts the two without letting either relax.", "free_sheet": {"structure": "ZrSe₃ type", "lattice_A": [3.761, 5.448], "ionisation_energy_eV": 5.752, "electron_affinity_eV": 4.528}, "values": {"electron_barrier_eV": 0.469, "hole_barrier_eV": 0.755, "work_function_of_slab_underside_eV": 4.64, "vacuum_level_change_on_adding_sheet_eV": 0.366, "rigid_work_of_separation_J_per_m2": 0.31, "spacing_between_outer_planes_A": 3.424}, "cells": [{"contact_thickness": "2 layers", "contact_strains": [0.0211, -0.0232], "area_A2": 102.46, "weight": 1, "values": {"electron_barrier_eV": 0.469, "hole_barrier_eV": 0.755, "work_function_of_slab_underside_eV": 4.64, "vacuum_level_change_on_adding_sheet_eV": 0.366, "rigid_work_of_separation_J_per_m2": 0.31, "spacing_between_outer_planes_A": 3.424}, "largest_force_eV_per_A": 0.033, "structure_from_learned_potential": {"cell_A": [[3.761, 0.0, 0.0], [0.0, 27.241, 0.0], [0.0, 0.0, 31.831]], "symbols": ["Zr", "Zr", "Se", "Se", "Se", "Se", "Se", "Se", "Zr", "Zr", "Se", "Se", "Se", "Se", "Se", "Se", "Zr", "Zr", "Se", "Se", "Se", "Se", "Se", "Se", "Zr", "Zr", "Se", "Se", "Se", "Se", "Se", "Se", "Zr", "Zr", "Se", "Se", "Se", "Se", "Se", "Se", "Te", "Te", "Te", "Te", "Te", "Te", "Te", "Te", "Ni", "Ni", "Ni", "Ni", "Ni", "Ni", "Ni", "Ni", "Te", "Te", "Te", "Te", "Te", "Te", "Te", "Te", "Te", "Te", "Te", "Te", "Te", "Te", "Te", "Te", "Ni", "Ni", "Ni", "Ni", "Ni", "Ni", "Ni", "Ni", "Te", "Te", "Te", "Te", "Te", "Te", "Te", "Te"], "positions_A": [[2.743, 4.785, 23.187], [4.597, 7.503, 20.202], [2.699, 6.321, 18.552], [4.62, 5.953, 24.824], [2.718, 8.672, 18.549], [4.62, 9.044, 24.788], [2.726, 7.504, 22.174], [4.615, 10.231, 21.174], [2.738, 10.228, 23.171], [4.603, 12.955, 20.218], [2.77, 11.793, 18.55], [4.618, 11.39, 24.813], [2.666, 14.141, 18.578], [4.624, 14.495, 24.808], [2.731, 12.953, 22.187], [4.625, 15.68, 21.195], [2.744, 15.678, 23.191], [4.637, 18.402, 20.225], [2.822, 17.219, 18.576], [4.625, 16.842, 24.831], [2.706, 19.567, 18.567], [4.633, 19.95, 24.797], [2.757, 18.403, 22.195], [4.638, 21.127, 21.179], [2.753, 21.13, 23.177], [4.65, 23.852, 20.203], [2.782, 22.684, 18.541], [4.632, 22.296, 24.816], [2.779, 25.036, 18.565], [4.633, 25.386, 24.799], [2.766, 23.849, 22.176], [4.635, 26.576, 21.187], [2.751, 26.571, 23.183], [4.63, 29.297, 20.232], [2.711, 28.135, 18.564], [4.629, 27.732, 24.826], [2.791, 30.484, 18.6], [4.626, 30.847, 24.806], [2.75, 29.296, 22.2], [4.622, 32.024, 21.191], [1.861, 24.001, 15.069], [0.017, 20.616, 15.106], [1.861, 17.195, 15.089], [0.029, 13.795, 15.089], [1.879, 10.39, 15.101], [0.035, 6.986, 15.081], [1.869, 3.591, 15.105], [0.023, 0.156, 15.103], [3.75, 22.834, 13.753], [1.891, 19.438, 13.782], [3.75, 16.027, 13.767], [1.903, 12.624, 13.774], [3.766, 9.221, 13.77], [1.906, 5.814, 13.764], [3.755, 2.406, 13.795], [1.895, 26.24, 13.767], [1.874, 21.666, 12.467], [3.772, 18.271, 12.485], [1.875, 14.86, 12.472], [3.784, 11.46, 12.477], [1.888, 8.055, 12.475], [3.784, 4.638, 12.48], [1.878, 1.246, 12.491], [3.776, 25.08, 12.468], [1.88, 23.836, 9.63], [0.0, 20.431, 9.63], [1.88, 17.026, 9.63], [0.0, 13.621, 9.63], [1.88, 10.216, 9.63], [0.0, 6.81, 9.63], [1.88, 3.405, 9.63], [0.0, 0.0, 9.63], [3.761, 22.701, 8.336], [1.88, 19.296, 8.336], [3.761, 15.891, 8.336], [1.88, 12.486, 8.336], [3.761, 9.08, 8.336], [1.88, 5.675, 8.336], [3.761, 2.27, 8.336], [1.88, 26.106, 8.336], [1.88, 21.566, 7.0], [3.761, 18.161, 7.0], [1.88, 14.756, 7.0], [3.761, 11.35, 7.0], [1.88, 7.945, 7.0], [3.761, 4.54, 7.0], [1.88, 1.135, 7.0], [3.761, 24.971, 7.0]]}, "structure_after_dft": {"cell_A": [[3.761, 0.0, 0.0], [0.0, 27.241, 0.0], [0.0, 0.0, 31.831]], "symbols": ["Zr", "Zr", "Se", "Se", "Se", "Se", "Se", "Se", "Zr", "Zr", "Se", "Se", "Se", "Se", "Se", "Se", "Zr", "Zr", "Se", "Se", "Se", "Se", "Se", "Se", "Zr", "Zr", "Se", "Se", "Se", "Se", "Se", "Se", "Zr", "Zr", "Se", "Se", "Se", "Se", "Se", "Se", "Te", "Te", "Te", "Te", "Te", "Te", "Te", "Te", "Ni", "Ni", "Ni", "Ni", "Ni", "Ni", "Ni", "Ni", "Te", "Te", "Te", "Te", "Te", "Te", "Te", "Te", "Te", "Te", "Te", "Te", "Te", "Te", "Te", "Te", "Ni", "Ni", "Ni", "Ni", "Ni", "Ni", "Ni", "Ni", "Te", "Te", "Te", "Te", "Te", "Te", "Te", "Te"], "positions_A": [[2.728, 4.795, 23.104], [4.585, 7.513, 20.131], [2.696, 6.312, 18.511], [4.609, 5.971, 24.733], [2.707, 8.703, 18.502], [4.6, 9.06, 24.725], [2.713, 7.514, 22.117], [4.6, 10.237, 21.109], [2.721, 10.235, 23.096], [4.602, 12.963, 20.159], [2.743, 11.777, 18.534], [4.601, 11.406, 24.728], [2.699, 14.167, 18.553], [4.626, 14.514, 24.744], [2.727, 12.962, 22.142], [4.627, 15.688, 21.13], [2.746, 15.688, 23.115], [4.653, 18.412, 20.152], [2.792, 17.203, 18.551], [4.627, 16.862, 24.745], [2.754, 19.592, 18.517], [4.651, 19.963, 24.729], [2.766, 18.413, 22.137], [4.652, 21.136, 21.112], [2.769, 21.136, 23.099], [4.664, 23.86, 20.146], [2.775, 22.675, 18.512], [4.651, 22.309, 24.731], [2.797, 25.065, 18.538], [4.639, 25.406, 24.743], [2.776, 23.859, 22.132], [4.64, 26.582, 21.129], [2.758, 26.581, 23.115], [4.622, 29.305, 20.169], [2.712, 28.11, 18.549], [4.639, 27.753, 24.746], [2.768, 30.498, 18.553], [4.608, 30.866, 24.735], [2.743, 29.307, 22.151], [4.608, 32.033, 21.118], [1.85, 24.304, 15.092], [0.013, 20.914, 15.116], [1.85, 17.503, 15.107], [0.024, 14.093, 15.11], [1.862, 10.684, 15.112], [0.029, 7.282, 15.1], [1.858, 3.891, 15.114], [0.021, 0.467, 15.116], [3.738, 23.143, 13.775], [1.887, 19.744, 13.792], [3.738, 16.334, 13.79], [1.899, 12.926, 13.791], [3.75, 9.523, 13.784], [1.901, 6.122, 13.779], [3.744, 2.714, 13.799], [1.894, 26.549, 13.787], [1.86, 21.982, 12.496], [3.766, 18.582, 12.508], [1.86, 15.172, 12.506], [3.778, 11.77, 12.503], [1.872, 8.368, 12.497], [3.779, 4.956, 12.505], [1.865, 1.556, 12.51], [3.773, 25.393, 12.498], [1.88, 23.836, 9.704], [0.0, 20.431, 9.704], [1.88, 17.026, 9.704], [0.0, 13.621, 9.704], [1.88, 10.216, 9.704], [0.0, 6.81, 9.704], [1.88, 3.405, 9.704], [0.0, 0.0, 9.704], [3.761, 22.701, 8.413], [1.88, 19.296, 8.413], [3.761, 15.891, 8.413], [1.88, 12.486, 8.413], [3.761, 9.08, 8.413], [1.88, 5.675, 8.413], [3.761, 2.27, 8.413], [1.88, 26.106, 8.413], [1.88, 21.566, 7.084], [3.761, 18.161, 7.084], [1.88, 14.756, 7.084], [3.761, 11.35, 7.084], [1.88, 7.945, 7.084], [3.761, 4.54, 7.084], [1.88, 1.135, 7.084], [3.761, 24.971, 7.084]]}}], "run_times": ["starting structure from the learned potential PET-MAD (88 atoms): 27 s on 16 vCPUs (AMD EPYC).", "r²SCAN+rVV10 relaxation in our DFT code, 2 runs (88 atoms): 2,017 to 6,108 s each on 16 vCPUs (AMD EPYC, Intel Xeon).", "r²SCAN+rVV10 single point in our DFT code (88 atoms): 407 s on 60 vCPUs (AMD EPYC).", "r²SCAN+rVV10 single points on the whole and its two parts in our DFT code (88 atoms): 1,517 s on 16 vCPUs (Intel Xeon)."]}